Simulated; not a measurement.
{"formula": "Nb3Sn", "space_group": "Pm-3n", "property": "magnetic moments under pressure", "method": {"name": "r²SCAN, from cells of slightly less and more volume with the shape and atoms relaxed, at 0 K", "program": "dft", "known_error": "In our tests of r²SCAN on three strongly magnetic metals, the net moment's fall with pressure was within 12% of the measured one in two of them, but three times too small in YFe₂, and in 29 crystals whose d ln m/d ln V was 1 or more, another meta-GGA found no magnetic order in half, and typically differed by a factor of two in the rest."}, "notes": ["The values leave out spin–orbit coupling."], "caution": "Some of these results are doubtful; see the notes after them.", "values": {"log_moment_slope_with_log_volume": -1.26, "hydrostatic_bulk_modulus_GPa": 170}, "measured": ["The measured bulk modulus is 160 GPa, at 300 K (quoted by Lu and Klein, arXiv:cond-mat/9704251, 1997).", "Crystals usually soften as they warm, so a modulus that is measured at room temperature tends to lie below the true one at 0 K.", "Measured: bulk modulus 165 GPa (A15, 35 K, adiabatic).", "Measured: bulk modulus 160 GPa (300 K)."], "structure": {"cell": {"a": 5.304}, "sites": [["Nb", "6c", 0.25, 0, 0.5], ["Sn", "2a", 0, 0, 0]], "relaxed_in": "r²SCAN", "starting_structure": "a measured one from the Crystallography Open Database"}, "ground_state": {"method": "r²SCAN", "program": "dft", "energy_above_hull_meV_per_atom": 0, "magnetic_order": "ferromagnetic", "kind_of_order_is_decided_in_this_method": false}, "notes_on_the_results": {"notes": ["With 2% less and more volume (steps of 0.02 in ln V), and the shape and atoms relaxed, in the same magnetic order, the pressure changes by +3.54 and −3.26 GPa, which is a bulk modulus of 170 GPa.", "The integral of the spin density's size, which is 0.13 μB per atom, changes by +2.08% when squeezed and by −2.96% when stretched, so d ln m/d ln V is −1.26. The net moment changes by +0.012 and −0.016 μB per formula unit.", "Its elastic constants didn't settle whether the structure is mechanically stable, and these results are for it with its symmetry kept.", "The remaining notes are on the crystal's structure and ground state.", "The magnetic order is undecided, since the lowest states are too close to rank with confidence. DFT often gives a metal weak moments that the real one lacks, so this one's may not be real."]}, "run_times": {"this_property": ["r²SCAN relaxation in a fixed cell, 3 runs (8 atoms, 686 k-points, spin-polarised, 1 step): 15 s each on 16 vCPUs, summing to 45 s."]}}